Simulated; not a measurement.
{"formula": "Ni5Rh2Cu", "space_group": "I4/mmm", "property": "electric field gradients and quadrupole couplings", "method": {"name": "r²SCAN", "program": "our DFT code", "known_error": "In our tests on 74 crystals, none a known magnet or with a U, 83 quadrupole couplings lay typically 10% from the measured ones, but small ones can be far off, and in four salts with nearly degenerate d orbitals Fe's Mössbauer splittings were mostly 1.6 to 3 times too large."}, "notes": ["The gradients are for atoms at rest. Vzz is the tensor's principal value of largest size. A coupling is the size of eQVzz/h, for the isotope's tabulated quadrupole moment Q (Stone, IAEA, INDC(NDS)-0833, 2021). A site's number counts its element's sites in the structure's order.", "The gradients are those of the magnetic state, whose order, uneven filling of the orbitals or slight distortion can give a site a gradient or an asymmetry that the structure's symmetry forbids. Where it makes a site's atoms differ, the largest is given. An NQR line leaves out the hyperfine field of that order, which would split it.", "The remaining notes are on the crystal's structure and ground state.", "r²SCAN can give a metal moments that are too large, or that the real one lacks, and can choose the wrong order."], "caution": "Some of these results are doubtful; see the notes after them.", "structure": {"cell": {"a": 3.653, "c": 13.922}, "sites": [["Ni", "2a", 0, 0, 0], ["Ni", "8g", 0, 0.5, 0.1197], ["Rh", "4e", 0, 0, 0.2515], ["Cu", "2b", 0, 0, 0.5]], "relaxed_in": "r²SCAN", "starting_structure": "a calculated one from the Alexandria database"}, "values": {"sites": {"Ni1": {"Vzz_1e21_V_per_m2": 2.66, "asymmetry": 0.0, "isotope": "61Ni", "quadrupole_coupling_size_MHz": 10.4, "highest_NQR_line_MHz": 5.21}, "Ni2": {"Vzz_1e21_V_per_m2": -1.74, "asymmetry": 0.28, "isotope": "61Ni", "quadrupole_coupling_size_MHz": 6.83, "highest_NQR_line_MHz": 3.46}, "Rh": {"Vzz_1e21_V_per_m2": -0.67, "asymmetry": 0.0}, "Cu": {"Vzz_1e21_V_per_m2": 1.39, "asymmetry": 0.0, "Vzz_axis": "along c", "isotope": "63Cu", "quadrupole_coupling_size_MHz": 7.38, "highest_NQR_line_MHz": 3.69}}}, "ground_state": {"method": "r²SCAN", "program": "our DFT code", "energy_above_hull_meV_per_atom": 48, "magnetic_order": "ferromagnetic"}, "notes_on_the_results": {"notes": ["By Löwdin's projections, Cu's d orbitals hold 9.74 electrons, and dxy + dx²−y² − (dxz + dyz)/2 − dz² is +0.01, with z along the axis of Vzz. These counts move charge from anions to cations, so they compare only between sites with like neighbours, and to about 0.03 electron. A positive imbalance makes Vzz more positive, but uneven p orbitals, which aren't counted, often outweigh it.", "The gradient at Ni1 and Ni2 is less sure than the known error says. In our repeats of gradients over 0.3 × 10²¹ V/m² that passed our other checks, our DFT code's and VASP's sizes differed by over a quarter at 17 of 48 sites of Ni and 12 of 44 of Ir, against 4% of all others.", "At Ni1, Ni2 and Rh, a coarser mesh of k-points may change the gradient by up to a quarter, or by 0.04 × 10²¹ V/m² where it is small.", "The remaining notes are on the crystal's structure and ground state.", "The ground state leaves out spin–orbit coupling, which is strong on Rh, and can change or remove the moments, and with them the order and any gap."]}, "run_times": {"this_property": ["Our DFT code, r²SCAN single point with electric field gradients, 2 runs (8 atoms, spin-polarised): 55 s (1,944 k-points) and 99 s (4,096 k-points) on 16 vCPUs.", "Our DFT code, r²SCAN single point (8 atoms, 1,125 k-points, spin-polarised): 2.3 min on 4 vCPUs (Intel Xeon).", "Together these used 50 vCPU-minutes."]}}